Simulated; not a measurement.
{"series": "A molecule parts over two of the surface's atoms (the etchant: HX; the proton's relay: none; the surface: bare TiN(100); the earlier steps: 1 × HX on one N; the atoms to which its halves are drawn: Ti and NH)", "what_changes": "the halogen X", "about": "These values are gathered from the members' own records, and the series may have further members that aren't given here. A pair of members is compared in the methods that have both. The methods disagree on it if two put it in opposite orders, each by more than any stated margin, and it's otherwise too close to tell if one is within that margin. Signs are counted likewise. A percentage is null where the mean size is within the margin. Agreement between methods doesn't show that they're right.", "quantities": [{"quantity": "the barrier from the lowest earlier minimum on the surface to the saddle, in eV", "methods_and_checks": ["Plane-wave PAW DFT on slabs in the DFT code, with no zero-point terms. A learned potential proposed the structures, r²SCAN+rVV10 converged them, and any other method is a single point on those. This sort of step hasn't been checked against measurements. Where 17 saddles from the same search were set against experiments, mostly for small molecules on silicon and metals, r²SCAN+rVV10's energy from the gas was off by 0.38 eV on average (70% of their mean size), and too low in 16. In a related check of 14 measured bonds of H, O, Cl and I atoms to metals, r²SCAN+rVV10 overbound by a mean 12% (28% in the four with a halogen), where RPBE erred by 5%. RPBE has no dispersion term, so can put a state that dispersion binds, as it does a large adsorbed molecule, far too high. The methods' agreement is therefore also counted without it."], "members": [{"member": "F", "note": "Its own record lists a doubt. Its path leads to F (on 1 Ti) + *NH–H, in a form 0.95 eV above the lowest product found in r²SCAN+rVV10. The barrier to that one wasn't calculated.", "r²SCAN+rVV10": 1.02, "rev-vdW-DF2": 0.98, "RPBE": 0.82}, {"member": "Cl", "note": "Its path leads to Cl (on 1 Ti) + *NH–H, in a form 0.71 eV above the lowest product found in r²SCAN+rVV10. The barrier to that one wasn't calculated.", "r²SCAN+rVV10": 0.85, "rev-vdW-DF2": 0.83, "RPBE": 0.77}, {"member": "Br", "note": "Its path leads to Br (on 1 Ti) + *NH–H, in a form 0.70 eV above the lowest product found in r²SCAN+rVV10. The barrier to that one wasn't calculated.", "r²SCAN+rVV10": 0.78, "rev-vdW-DF2": 0.77, "RPBE": 0.74}], "agreement": {"margin": 0.03, "all methods but RPBE": {"on_each_member's_sign": {"agree": 3, "disagree": 0}, "on_each_pair's_order": {"agree": 3, "disagree": 0}}, "all methods": {"on_each_member's_sign": {"agree": 3, "disagree": 0}, "on_each_pair's_order": {"agree": 2, "disagree": 0, "too_close_to_tell": 1}}, "rev-vdW-DF2 against r²SCAN+rVV10": {"on_each_member's_sign": {"agree": 3, "disagree": 0}, "on_each_pair's_order": {"agree": 3, "disagree": 0}, "mean_difference": -0.0233, "mean_absolute_difference_as_percent_of_the_mean_size": 2.6, "mean_absolute_difference_in_changes_between_members_as_percent_of_their_mean_size": 12.5}, "RPBE against r²SCAN+rVV10": {"on_each_member's_sign": {"agree": 3, "disagree": 0}, "on_each_pair's_order": {"agree": 2, "disagree": 0, "too_close_to_tell": 1}, "mean_difference": -0.107, "mean_absolute_difference_as_percent_of_the_mean_size": 12.1, "mean_absolute_difference_in_changes_between_members_as_percent_of_their_mean_size": 66.7}}}, {"quantity": "the largest rise on the whole way from the reactants to the products, any desorption included, in eV", "methods_and_checks": ["Plane-wave PAW DFT on slabs in the DFT code, with no zero-point terms. A learned potential proposed the structures, r²SCAN+rVV10 converged them, and any other method is a single point on those. This sort of step hasn't been checked against measurements. Where 17 saddles from the same search were set against experiments, mostly for small molecules on silicon and metals, r²SCAN+rVV10's energy from the gas was off by 0.38 eV on average (70% of their mean size), and too low in 16. In a related check of 14 measured bonds of H, O, Cl and I atoms to metals, r²SCAN+rVV10 overbound by a mean 12% (28% in the four with a halogen), where RPBE erred by 5%. RPBE has no dispersion term, so can put a state that dispersion binds, as it does a large adsorbed molecule, far too high. The methods' agreement is therefore also counted without it."], "members": [{"member": "F", "note": "Its own record lists a doubt. Its path leads to F (on 1 Ti) + *NH–H, in a form 0.95 eV above the lowest product found in r²SCAN+rVV10. The barrier to that one wasn't calculated.", "r²SCAN+rVV10": 1.02, "rev-vdW-DF2": 0.98, "RPBE": 0.82}, {"member": "Cl", "note": "Its path leads to Cl (on 1 Ti) + *NH–H, in a form 0.71 eV above the lowest product found in r²SCAN+rVV10. The barrier to that one wasn't calculated.", "r²SCAN+rVV10": 0.85, "rev-vdW-DF2": 0.83, "RPBE": 0.77}, {"member": "Br", "note": "Its path leads to Br (on 1 Ti) + *NH–H, in a form 0.70 eV above the lowest product found in r²SCAN+rVV10. The barrier to that one wasn't calculated.", "r²SCAN+rVV10": 0.78, "rev-vdW-DF2": 0.77, "RPBE": 0.74}], "agreement": {"margin": 0.03, "all methods but RPBE": {"on_each_member's_sign": {"agree": 3, "disagree": 0}, "on_each_pair's_order": {"agree": 3, "disagree": 0}}, "all methods": {"on_each_member's_sign": {"agree": 3, "disagree": 0}, "on_each_pair's_order": {"agree": 2, "disagree": 0, "too_close_to_tell": 1}}, "rev-vdW-DF2 against r²SCAN+rVV10": {"on_each_member's_sign": {"agree": 3, "disagree": 0}, "on_each_pair's_order": {"agree": 3, "disagree": 0}, "mean_difference": -0.0233, "mean_absolute_difference_as_percent_of_the_mean_size": 2.6, "mean_absolute_difference_in_changes_between_members_as_percent_of_their_mean_size": 12.5}, "RPBE against r²SCAN+rVV10": {"on_each_member's_sign": {"agree": 3, "disagree": 0}, "on_each_pair's_order": {"agree": 2, "disagree": 0, "too_close_to_tell": 1}, "mean_difference": -0.107, "mean_absolute_difference_as_percent_of_the_mean_size": 12.1, "mean_absolute_difference_in_changes_between_members_as_percent_of_their_mean_size": 66.7}}}, {"quantity": "the saddle's energy from the gas, in eV", "methods_and_checks": ["Plane-wave PAW DFT on slabs in the DFT code, with no zero-point terms. A learned potential proposed the structures, r²SCAN+rVV10 converged them, and any other method is a single point on those. This sort of step hasn't been checked against measurements. Where 17 saddles from the same search were set against experiments, mostly for small molecules on silicon and metals, r²SCAN+rVV10's energy from the gas was off by 0.38 eV on average (70% of their mean size), and too low in 16. In a related check of 14 measured bonds of H, O, Cl and I atoms to metals, r²SCAN+rVV10 overbound by a mean 12% (28% in the four with a halogen), where RPBE erred by 5%. RPBE has no dispersion term, so can put a state that dispersion binds, as it does a large adsorbed molecule, far too high. The methods' agreement is therefore also counted without it."], "members": [{"member": "F", "note": "Its own record lists a doubt. Its path leads to F (on 1 Ti) + *NH–H, in a form 0.95 eV above the lowest product found in r²SCAN+rVV10. The barrier to that one wasn't calculated.", "r²SCAN+rVV10": -0.21, "rev-vdW-DF2": -0.1, "RPBE": 0.19}, {"member": "Cl", "note": "Its path leads to Cl (on 1 Ti) + *NH–H, in a form 0.71 eV above the lowest product found in r²SCAN+rVV10. The barrier to that one wasn't calculated.", "r²SCAN+rVV10": -0.13, "rev-vdW-DF2": -0.04, "RPBE": 0.4}, {"member": "Br", "note": "Its path leads to Br (on 1 Ti) + *NH–H, in a form 0.70 eV above the lowest product found in r²SCAN+rVV10. The barrier to that one wasn't calculated.", "r²SCAN+rVV10": -0.18, "rev-vdW-DF2": -0.09, "RPBE": 0.4}], "agreement": {"margin": 0.03, "all methods but RPBE": {"on_each_member's_sign": {"agree": 3, "disagree": 0}, "on_each_pair's_order": {"agree": 2, "disagree": 0, "too_close_to_tell": 1}}, "all methods": {"on_each_member's_sign": {"agree": 0, "disagree": 3}, "on_each_pair's_order": {"agree": 1, "disagree": 0, "too_close_to_tell": 2}}, "rev-vdW-DF2 against r²SCAN+rVV10": {"on_each_member's_sign": {"agree": 3, "disagree": 0}, "on_each_pair's_order": {"agree": 2, "disagree": 0, "too_close_to_tell": 1}, "mean_difference": 0.0967, "mean_absolute_difference_as_percent_of_the_mean_size": 55.8, "mean_absolute_difference_in_changes_between_members_as_percent_of_their_mean_size": 25.0}, "RPBE against r²SCAN+rVV10": {"on_each_member's_sign": {"agree": 0, "disagree": 3}, "on_each_pair's_order": {"agree": 1, "disagree": 0, "too_close_to_tell": 2}, "mean_difference": 0.503, "mean_absolute_difference_as_percent_of_the_mean_size": 290.4, "mean_absolute_difference_in_changes_between_members_as_percent_of_their_mean_size": 225.0}}}, {"quantity": "the adsorption energy, in eV", "methods_and_checks": ["Plane-wave PAW DFT on slabs in the DFT code, with no zero-point terms. A learned potential proposed the structures, r²SCAN+rVV10 converged them, and any other method is a single point on those. This sort of step hasn't been checked against measurements. Where 17 saddles from the same search were set against experiments, mostly for small molecules on silicon and metals, r²SCAN+rVV10's energy from the gas was off by 0.38 eV on average (70% of their mean size), and too low in 16. In a related check of 14 measured bonds of H, O, Cl and I atoms to metals, r²SCAN+rVV10 overbound by a mean 12% (28% in the four with a halogen), where RPBE erred by 5%. RPBE has no dispersion term, so can put a state that dispersion binds, as it does a large adsorbed molecule, far too high. The methods' agreement is therefore also counted without it."], "members": [{"member": "F", "note": "Its own record lists a doubt.", "rev-vdW-DF2": -1.08, "RPBE": -0.64}, {"member": "Cl", "r²SCAN+rVV10": -0.98, "rev-vdW-DF2": -0.87, "RPBE": -0.38}, {"member": "Br", "r²SCAN+rVV10": -0.96, "rev-vdW-DF2": -0.85, "RPBE": -0.34}]}, {"quantity": "the reaction energy, in eV", "methods_and_checks": ["Plane-wave PAW DFT on slabs in the DFT code, with no zero-point terms. A learned potential proposed the structures, r²SCAN+rVV10 converged them, and any other method is a single point on those. This sort of step hasn't been checked against measurements. Where 17 saddles from the same search were set against experiments, mostly for small molecules on silicon and metals, r²SCAN+rVV10's energy from the gas was off by 0.38 eV on average (70% of their mean size), and too low in 16. In a related check of 14 measured bonds of H, O, Cl and I atoms to metals, r²SCAN+rVV10 overbound by a mean 12% (28% in the four with a halogen), where RPBE erred by 5%. RPBE has no dispersion term, so can put a state that dispersion binds, as it does a large adsorbed molecule, far too high. The methods' agreement is therefore also counted without it."], "members": [{"member": "F", "note": "Its own record lists a doubt. Its path ends as F (on 1 Ti) + *NH–H. It's to the lowest product found, which is at another bond or site than the path. The path's own is -0.59 eV in r²SCAN+rVV10. The lowest product also has Ti58–N92, Ti79–N92 and Ti83–N92 parted, which its energy includes. The lowest product found is another form of F (on 1 Ti) + *NH–H.", "r²SCAN+rVV10": -1.55, "rev-vdW-DF2": -1.33, "RPBE": -1.27}, {"member": "Cl", "note": "Its path ends as Cl (on 1 Ti) + *NH–H. It's to the lowest product found, which is at another bond or site than the path. The path's own is -0.56 eV in r²SCAN+rVV10. The lowest product also has Ti82–Cl105 formed, and Ti58–N92, Ti79–N92, Ti83–N92 and Ti83–Cl105 parted, which its energy includes. The lowest product found is another form of Cl (on 1 Ti) + *NH–H. ", "r²SCAN+rVV10": -1.28, "rev-vdW-DF2": -1.07, "RPBE": -0.93}, {"member": "Br", "note": "Its path ends as Br (on 1 Ti) + *NH–H. It's to the lowest product found, which is at another bond or site than the path. The path's own is -0.67 eV in r²SCAN+rVV10. The lowest product also has Ti81–Br105 formed, and Ti58–N92, Ti79–N92, Ti83–N92 and Ti83–Br105 parted, which its energy includes. The lowest product found is another form of Br (on 1 Ti) + *NH–H.", "r²SCAN+rVV10": -1.37, "rev-vdW-DF2": -1.15, "RPBE": -1.0}], "agreement": {"margin": 0.03, "all methods but RPBE": {"on_each_member's_sign": {"agree": 3, "disagree": 0}, "on_each_pair's_order": {"agree": 3, "disagree": 0}}, "all methods": {"on_each_member's_sign": {"agree": 3, "disagree": 0}, "on_each_pair's_order": {"agree": 3, "disagree": 0}}, "rev-vdW-DF2 against r²SCAN+rVV10": {"on_each_member's_sign": {"agree": 3, "disagree": 0}, "on_each_pair's_order": {"agree": 3, "disagree": 0}, "mean_difference": 0.217, "mean_absolute_difference_as_percent_of_the_mean_size": 15.5, "mean_absolute_difference_in_changes_between_members_as_percent_of_their_mean_size": 3.7}, "RPBE against r²SCAN+rVV10": {"on_each_member's_sign": {"agree": 3, "disagree": 0}, "on_each_pair's_order": {"agree": 3, "disagree": 0}, "mean_difference": 0.333, "mean_absolute_difference_as_percent_of_the_mean_size": 23.8, "mean_absolute_difference_in_changes_between_members_as_percent_of_their_mean_size": 33.3}}}]}